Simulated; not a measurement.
{"formula": "Mo2O4(P2O7)", "space_group": "Pnma", "property": "point defect", "of": {"defect": "Cr on Mo's site", "site": ["Mo", "4c", -0.0005, 0.25, 0.2231]}, "method": {"name": "r²SCAN supercell at one k-point, searched from several starting structures in PBEsol, corrected for its size, and set against HSE06's band edges", "program": "VASP 6.6.1, with our DFT code for the band edges and the permittivity, and pydefect 0.10.1 for the correction", "known_error": "Twenty-nine levels of Ti to Cu, nearly all in tetrahedral semiconductors, were 0.2 eV from measured ones on average, but both in gaps of over 3.5 eV were 0.8 too high; formation energies were 0.5 eV off for Schottky and Frenkel pairs, nearly all in halides, and a like calculation of neutral oxygen vacancies was 0.8 eV off."}, "notes": ["An electron that might trap itself beside it wasn't sought. This Cr has no valence electron left to give once the defect's charge is 0, so at +2 the further holes are on the host's atoms. Only the nearest neighbours are listed, so longer bonds may be left out.", "The remaining notes are on the crystal's structure and ground state.", "A real form can lie above another if it is made at high pressure or temperature. DFT can also misrank two forms, as r²SCAN puts rutile above anatase, and hcp Co above bcc.", "In a wide-gap oxide of Ti, V, Nb, Ta, Mo or W, the gap in r²SCAN is typically 0 to 15% below the measured edge of absorption, by our tests."], "caution": "Some of these results are doubtful; see the notes after them.", "structure": {"cell": {"a": 12.681, "b": 6.315, "c": 10.621}, "sites": [["Mo", "4c", -0.0005, 0.25, 0.2231], ["Mo", "4c", 0.2498, 0.25, 0.4778], ["P", "4c", 0.0306, 0.25, 0.6883], ["P", "4c", 0.3436, 0.25, 0.9861], ["O", "4c", 0.046, 0.25, 0.0758], ["O", "4c", 0.107, 0.25, 0.5806], ["O", "4c", 0.112, 0.25, 0.3145], ["O", "4c", 0.3299, 0.25, 0.6019], ["O", "4c", 0.3363, 0.25, 0.3516], ["O", "4c", 0.4101, 0.25, 0.1006], ["O", "4c", 0.414, 0.25, 0.8633], ["O", "8d", 0.037, 0.0547, 0.7719], ["O", "8d", 0.2265, 0.5558, 0.4703]], "relaxed_in": "r²SCAN", "starting_structure": "a measured one from the Crystallography Open Database"}, "values": {"stable_charges": null, "transition_levels": null, "formation_energy_with_fermi_level_at_valence_band_top_eV": null, "formation_energy_with_fermi_level_in_mid_gap_eV": null}, "ground_state": {"method": "r²SCAN", "program": "our DFT code", "energy_above_hull_meV_per_atom": 17, "magnetic_order": "none"}, "notes_on_the_results": {"notes": ["Charges from +2 to −2 were calculated, in a supercell of 120 atoms whose images lie 12.4 Å apart. There, at one mean-value k-point, away from Γ, VASP relaxed 26 defect structures with PBEsol, and then, with r²SCAN, the best at each charge that the defect held. A relaxation stops, often at its first step in the second functional, once it is predicted to gain under 4 meV more in the first or 8 meV in the second, and that gain is counted. One that runs out of steps may have up to 50 meV left. The size correction (after Kumagai and Oba) uses a static permittivity of 5.9 to 10.5 by axis. Of two sites it is on the one that is lowest at a charge of 0, by 0.11 eV in PBEsol. Its other charges were started only there, and on another site its levels may differ.", "The band edges are HSE06's, by our DFT code, 4.2 eV apart. Aligned by the mean electrostatic potential, HSE06's valence-band top lies 0.76 eV below r²SCAN's, and its conduction-band bottom 0.35 eV above r²SCAN's, whose gap is 3.10 eV with the supercell's settings. Unless it is said below, a deep level stays put while those edges move, so its depth changes by that edge's shift.", "The defect's levels aren't settled, since at a charge of −1 a run didn't finish or didn't settle.", "The study goes on without counting those runs of the defect, so none of the numbers below is settled. As the Fermi level rises through the gap, the defect's charge goes from +2 to +1, then 0, then −1. (+2/+1) lies 0.22 eV above the valence-band top and 4.00 eV below the conduction-band bottom. (+1/0) lies 1.25 eV above the valence-band top and 2.97 eV below the conduction-band bottom. (0/−1) lies 2.75 eV above the valence-band top and 1.47 eV below the conduction-band bottom.", "At a charge of 0, it has 4 O at 1.55 to 1.91 Å, where Mo had 4 O at 1.67 to 1.98 Å. At a charge of −1, with one unpaired electron and 74% of the atoms' spin on one Cr, it has 4 O at 1.56 to 1.96 Å, where Mo had 4 O at 1.67 to 1.98 Å, and 2 O atoms have moved 0.7 to 0.9 Å off their sites. At a charge of +1, with one unpaired electron and 60% of the atoms' spin on one Cr, it has 6 O at 1.76 to 1.92 Å, where Mo had 4 O at 1.67 to 1.98 Å, and lies 0.7 Å off the site, and 2 O atoms have moved 0.6 to 0.7 Å off their sites, and two O have formed a bond of 1.31 Å. At a charge of +2, it has 6 O at 1.69 to 1.86 Å, where Mo had 4 O at 1.67 to 1.98 Å, and lies 0.7 Å off the site, and 2 O atoms have moved 0.6 to 0.7 Å towards the defect's site, and two O have formed a bond of 1.39 Å.", "Formation energy, not settled: 2.57 eV with the Fermi level in mid-gap (1.10 eV at the valence-band top and 1.10 eV at the conduction-band bottom), under the conditions of growth that favour the defect most, with chemical potentials, counted from the elements at 0 K, of −5.23 eV for Cr and −5.09 eV for Mo, in equilibrium with solid CrP₃O₉ from the Materials Project, solid Mo₃O₆(P₂O₇) (structure by analogy) and solid Mo₂O₂(PO₄)(P₂O₇) from the Materials Project.", "At a charge of −1 the defect can capture a hole from the valence-band top, which frees 2.75 eV. Its luminescence isn't settled, since its levels aren't, so these numbers are only for information. The atoms then move, by 11.0 amu^½ Å in mass-weighted distance, and give 1.13 eV to phonons, so the emission peaks at 1.62 eV. Of that relaxation, 0.28 eV is the correction for the cell's size, mostly for the ions' polarisation beyond it. The motion and its forces are only those within the cell. By the forces that set off that motion, the phonons' mean energy is 81 meV, and so the Huang–Rhys factor is 14. That makes the band 0.71 eV wide at half its height in the cold, and 0.74 eV at 300 K. The two states' parabolas cross 0.58 eV up, which is the classical barrier to capture without light. Any error in HSE06's gap passes into these energies.", "At a charge of −1 at least one starting structure didn't settle, or rearranged the whole cell, and is left out. Where Cr has a partly filled d or f shell, its levels are less sure, since r²SCAN misplaces such a shell. That near the valence-band top, and at so high a charge, (+2/+1) may not lie in the gap at all, given the error of the correction for the cell's size.", "The remaining notes are on the crystal's structure and ground state.", "The crystal lies 17 meV per atom above another structure of this formula, one built by analogy with a form of W₂P₂O₁₁, in space group Pnma too but with its atoms arranged differently."]}, "run_times": {"this_property": ["Our DFT code, r²SCAN single point (60 atoms, 12 k-points): 30 s on 4 vCPUs (AMD EPYC).", "Our DFT code, HSE06 single point with band energies (60 atoms, 12 k-points, bands at 2 k-points): 5.6 min on 32 vCPUs (AMD EPYC).", "Our DFT code, r²SCAN single point with band energies (60 atoms, 45 k-points, bands at 4 k-points): 19 s on 16 vCPUs (AMD EPYC).", "Our DFT code, r²SCAN DFPT Γ-point phonons, permittivity and Born charges with their ground state (60 atoms, 12 k-points, further k-points of its own for the field's response): 3.7 min on 16 vCPUs (AMD EPYC).", "pydefect, finite-size charge corrections, 25 runs: 2 to 3 s each on 4 vCPUs (AMD EPYC), summing to 65 s.", "Its runs, timed or not, include those on the perfect crystal, and any on an element, but not those behind its hull of competing phases."]}}